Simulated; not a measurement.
{"formula": "Ca2MgPtO6", "space_group": "C2/m", "property": "relaxed structure and formation energy", "method": {"name": "r²SCAN", "program": "our DFT code", "known_error": "On oxides and halides in our tests, it missed measured formation enthalpies by 0.07 eV per atom and volumes by 1% on average. Its competing phases and elements may have used any of our builds. Put on one zero, their energies agreed within 0.13 meV per atom in nine of ten, but about one magnetic run in fifty ended in another state."}, "notes": ["A learned potential took the relaxation's first steps, and DFT finished it. No distortion of lower symmetry was looked for, except any that an order of spins or orbitals brings, so the crystal may be unstable against one.", "The values with spin–orbit coupling rest on a further run, with no atom moved and the spins started along c. All the others leave it out. In our tests on six compounds, our DFT code and VASP differed by 0.01 eV per atom on average in the coupling's effect on the formation energy.", "The hull is built from a list of measured and predicted phases of these elements, in the same method. Most of those were relaxed by a learned potential and then loosely by DFT, which in a few left the potential's cell as it was.", "In our tests the cohesive energies of 22 transition metals missed by 0.4 eV per atom on average, and a compound carries its elements' errors in proportion.", "The states at the Fermi level are averaged over about 0.1 eV.", "A label such as O1 counts that element's sites, in the structure's order.", "The formation energy is relative to fcc Ca, hcp Mg, fcc Pt and O₂ molecules.", "Our list of phases has no other structure of this formula, so none was compared.", "Without a U, r²SCAN can turn an insulating oxide or halide with moments into a metal.", "The magnetic orders were compared without spin–orbit coupling, which is strong on Pt, and can change which is lowest.", "r²SCAN can give a metal moments that are too large, or that the real one lacks, and can choose the wrong order."], "caution": "Some of these results are doubtful; see the notes after them.", "structure": {"cell": {"a": 9.417, "b": 5.463, "c": 5.516, "beta": 125.28}, "sites": [["Ca", "4i", 0.2494, 0, 0.7326], ["Mg", "2a", 0, 0, 0], ["Pt", "2d", 0, 0.5, 0.5], ["O", "4i", 0.258, 0, 0.1605], ["O", "8j", 0.0541, 0.2531, 0.3113]], "relaxed_in": "r²SCAN", "before_relaxation": {"source": "a calculated one from the Alexandria database", "space_group": "R-3", "cell": {"a": 5.595, "c": 13.296}, "sites": [["Ca", "6c", 0, 0, 0.2539], ["Mg", "3a", 0, 0, 0], ["Pt", "3b", 0, 0, 0.5], ["O", "18f", 0.0112, 0.421, 0.2504]]}}, "values": {"formation_energy_eV_per_atom": -2.09, "energy_above_hull_meV_per_atom": 73, "cohesive_energy_eV_per_atom": 4.95, "band_gap_eV": 0.0, "states_at_fermi_level_per_eV_per_atom": 0.33, "unenhanced_sommerfeld_coefficient_mJ_per_K2_per_mol_of_atoms": 0.78, "density_g_per_cm3": 5.67, "volume_Å3_per_atom": 11.58, "magnetic_order": "ferromagnetic", "kind_of_order_is_decided_in_this_method": true, "net_moment_μB_per_formula_unit": 1.99, "formation_energy_with_spin_orbit_eV_per_atom": -2.11, "band_gap_with_spin_orbit_eV": 0.0, "states_at_fermi_level_with_spin_orbit_per_eV_per_atom": 0.37, "dimensions_of_bonding": 3, "is_polar": false, "nearest_neighbours_Å": {"Pt–O": 1.94, "Mg–O": 2.03, "Ca–O": 2.31}, "neighbours": {"Ca": "11 O (5 at 2.31 to 2.41 and 6 at 2.80 to 3.11 Å) [1 more O at 3.20 Å]", "Mg": "6 O (4 at 2.03 and 2 at 2.05 Å) [MgO₆ octahedron, angles 86 to 94°]", "Pt": "6 O at 1.94 Å [PtO₆ octahedron]", "O1": "1 Pt at 1.94 Å, 1 Mg at 2.05 Å and 3 Ca (1 at 2.31 and 2 at 2.80 Å)", "O2": "1 Pt at 1.94 Å, 1 Mg at 2.03 Å and 4 Ca (2 at 2.40 to 2.41 and 2 at 3.06 to 3.11 Å)"}, "shortest_distances_of_other_pairs_Å": {"Ca–Pt": 3.27, "Ca–Mg": 3.3, "Ca–Ca": 3.75, "Mg–Pt": 3.84}, "lowest_mixture_of_other_formulas": [{"formula": "Ca5Pt3O12", "space_group": "P-62m", "share_of_atoms": 0.667, "formation_energy_eV_per_atom": -2.027, "structure_is_from": "our own calculations"}, {"formula": "MgO", "space_group": "Fm-3m", "share_of_atoms": 0.2, "formation_energy_eV_per_atom": -2.973, "structure_is_from": "the Materials Project"}, {"formula": "CaO2", "space_group": "C2/c", "share_of_atoms": 0.1, "formation_energy_eV_per_atom": -2.161, "structure_is_from": "OQMD"}, {"formula": "O2", "space_group": "C2/m", "share_of_atoms": 0.033, "formation_energy_eV_per_atom": -0.028, "structure_is_from": "the Materials Project"}], "energy_above_that_mixture_meV_per_atom": 73}, "notes_on_the_results": {"notes": ["The crystal's relaxation began in space group R-3 with 10 atoms in the primitive cell, and didn't keep that symmetry.", "Through its 11 O, Ca shares faces with 4 Ca, 3 Mg and 3 Pt, edges with 2 Ca, 1 Mg and 1 Pt, and corners with 10 Ca. Through its 6 O, Mg shares faces with 6 Ca, edges with 2 Ca, and corners with 6 Pt. Through its 6 O, Pt shares faces with 6 Ca, edges with 2 Ca, and corners with 6 Mg.", "By the formula's charges, its Pt has four 5d electrons, and in an octahedron spin–orbit coupling usually leaves such an ion with no moment (J = 0). So the real crystal may well have no moments on Pt, and no order of them. In our tests K₂OsBr₆ and Ba₂YIrO₆ kept their moments even with the coupling, though both are really non-magnetic (Warzanowski et al., doi:10.1103/PhysRevB.108.125120, 2023; and Hammerath et al., arXiv:1707.06027, 2017).", "Spin–orbit coupling takes its largest spin moment from 0.58 to 0.36 μB."]}, "run_times": {"relaxation_and_ground_state": ["The learned potential PET-MAD, first guess at the structure, which DFT may not use (10 atoms): 16 s on 4 vCPUs (AMD EPYC).", "Our DFT code, r²SCAN single point, 8 runs (10 atoms): from 7 s (80 k-points, spin-polarised) to 18 s (5×5×5 k-mesh, spin-polarised, light settings) on 4 vCPUs (AMD EPYC), summing to 88 s.", "Our DFT code, r²SCAN single point, 10 runs (spin-polarised): from 6 s (20 atoms, 81 k-points, light settings) to 33 s (40 atoms, 256 k-points) on 16 vCPUs (AMD EPYC), summing to 2.4 min.", "Our DFT code, r²SCAN relaxation, 5 runs (spin-polarised): from 10 s (10 atoms, 7×7×7 k-mesh, 5 steps) to 77 s (20 atoms, 512 k-points, 4 steps) on 16 vCPUs (AMD EPYC), summing to 3.4 min.", "Our DFT code, r²SCAN single point with band energies, 2 runs (10 atoms, 9×9×9 k-mesh, spin-polarised): 15 s (bands at 12 k-points) and 32 s (bands at 476 k-points) on 16 vCPUs (AMD EPYC).", "Our DFT code, r²SCAN single point with density of states (10 atoms, 162 k-points, 1,296-point k-mesh for the density of states, spin-polarised): 13 s on 16 vCPUs (AMD EPYC).", "Our DFT code, r²SCAN+SOC single point with density of states (10 atoms, 162 k-points, 1,296-point k-mesh for the density of states): 51 s on 16 vCPUs (AMD EPYC).", "Together these used 2.1 vCPU-hours."]}}